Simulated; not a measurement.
{"fragment": "I2", "formula": "I2", "face": "Al₃Ti(110)", "about": "Part of a network of reactions for the thermal atomic layer deposition of Al3Ti on itself. The slab was cut from the crystal at rev-vdW-DF2's lattice (a = 3.833, c = 8.610 Å), and is 8.1 Å thick, with its lowest 57% of atoms held and Al outermost. In rev-vdW-DF2 it had the lowest surface energy of 23 endings of 9 low-index faces that aren't polar, each in its smallest cell, at chemical potentials midway between those of the film's equilibria with its two neighbouring solids. In rev-vdW-DF2's tests of this slab with Cl, CO and an adatom, a finer k-mesh than the energies' moved an energy of adsorption by up to 0.03 eV (1.9%), a wider cell (where the site was the same) by 0.007 eV (0.5%), and more held layers by 0.07 eV (4.5%), where the percentages are of those energies' mean size.", "method": "Plane-wave PAW DFT. rev-vdW-DF2 made the structures and vibrations, from starts that learned potentials proposed, and r²SCAN+rVV10, optB88-vdW and RPBE are single points on those structures. optB88-vdW is close kin to rev-vdW-DF2, so their agreement shows little, and RPBE has no dispersion, so it binds large fragments too weakly. A star marks what is adsorbed. Each fragment is alone in its cell on a clean face, where a film that grows is crowded and rough. Energies are electronic, with no zero-point energy unless they say so. The slab is Al66Ti18, with its lowest 48 atoms held, in a cell of 1.40 nm² by 27.5 Å, with a dipole correction. Its k-mesh is 2×2 shifted for structures and 3×3 shifted for energies, which are extrapolated from a Gaussian smearing of 0.2 eV. Each energy had a search for lower electronic states. rev-vdW-DF2's also tested for a magnet, and the other methods have spin only where it found one. Free molecules and solids were relaxed in rev-vdW-DF2 too, in cells and meshes of their own, and each method has one cutoff for them and the slab. Atoms count as bonded within 1.22 times the sum of their covalent radii plus 0.1 Å, and hollows of different stacking aren't told apart. Wavenumbers are with the slab held still, so by the reduced mass the stretch of a bond to one of its atoms is too low, by up to about half where that atom is much the lighter.", "search": "The learned potential PET-MAD relaxed 40 starts, which were made by docking it at random sites. It then tried 16 changes to the lowest. Another learned potential relaxed 48 more starts. DFT relaxed 5 of the proposed structures.", "known_errors": ["Against 9 binding energies of H, O and small molecules on Ru, Rh and Ir, derived from measurements, the mean absolute error was 0.33 eV (29% of the mean size) in rev-vdW-DF2, 0.49 (43%) in r²SCAN+rVV10, 0.33 (29%) in optB88-vdW and 0.29 (25%) in RPBE. In rev-vdW-DF2, all of them were too strong. RPBE's error is mostly that of NH₃ and two alkanes, which it binds too weakly or not at all. In rev-vdW-DF2, 7 differences between them of over 0.2 eV (0.61 on average) were 25% off, and 100% had the right sign. So rev-vdW-DF2 missed our pass mark (0.2 eV and 25%, with differences under 50% off and 85% right in sign). Trends between faces are barely tested. No measured case had a halogen, a precursor or a large ligand, or was on Mo or a compound.", "A random 75 early fragments were searched again, about three times as hard and from another seed. In rev-vdW-DF2 that found a state over 0.1 eV lower (3% of a mean formation energy) in 6 of them, by at most 0.8 eV. The larger ones among them had had about 50 to 65 starts on PET-MAD, where later ones have 112."], "first_starts_that_became_something_else_on_PET-MAD": {"2 I*": 31}, "outcome": "No minimum was found in which it stays whole. In rev-vdW-DF2 the lowest of its starts relaxed to 2 I*.", "run_times": ["a search for a fragment's poses with the learned potential PET-MAD (86 atoms): 350 s on 16 vCPUs (Intel Xeon).", "relaxations with a learned potential, and not DFT (86 atoms): 5 s on one shared H100.", "rev-vdW-DF2 relaxation of a slab, 6 runs (84 to 86 atoms): 22 to 711 s each on 16 vCPUs (AMD EPYC, Intel Xeon).", "rev-vdW-DF2 single point on a slab, with a search for lower electronic states, 2 runs (84 atoms): 15 to 220 s each on 16 vCPUs (AMD EPYC).", "r²SCAN+rVV10 single point on a slab, with a search for lower electronic states (84 atoms): 85 s on 16 vCPUs (AMD EPYC).", "optB88-vdW single point on a slab, with a search for lower electronic states (84 atoms): 29 s on 16 vCPUs (AMD EPYC).", "RPBE single point on a slab, with a search for lower electronic states (84 atoms): 21 s on 16 vCPUs (AMD EPYC)."]}